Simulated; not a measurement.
{"formula": "ZnIn2TeS3", "space_group": "P1", "property": "Seebeck coefficient against doping and temperature", "of": {"carriers": "holes"}, "method": {"name": "Boltzmann equation at a constant relaxation time, on HSE06's bands with spin–orbit coupling, as our own script fitted them to its levels and r²SCAN's", "program": "The DFT code and BoltzTraP2 26.3.1", "known_error": "In our only tests with gaps over 1 eV in r²SCAN, on three oxides and TiCoSb, whose gaps reach 2.2 eV, it fell short of all 14 measured coefficients, typically by a third."}, "notes": ["BoltzTraP2 interpolated the bands from 589 k-points that symmetry leaves distinct, and misses further points near the edges by about 1 meV.", "Each mass is that of one parabolic band with as many holes and the same conductivity or Seebeck coefficient.", "The values without an axis are for grains of all orientations side by side. In so low a symmetry the axes are the conductivity's principal ones, which are found anew at each doping and temperature.", "While one sign of carrier conducts, the coefficient depends on how the relaxation time changes with energy, and not on its length. The second set of values has scattering in proportion to the density of states, which in doped crystals missed measurements by more, nearly always falling short, and sometimes had the wrong sign.", "Doping only moves the Fermi level in the static crystal's bands, which is crude at 10²¹ per cm³. Phonon drag and polarons are left out, and whether the crystal can be so doped or so heated isn't calculated.", "The remaining notes are on the crystal's structure and ground state.", "The gap in r²SCAN+rVV10 is typically 20 to 30% too narrow, by our tests."], "caution": "Some of these results are doubtful; see the notes after them.", "values": {"net_doping_per_cm3": [1e+18, 1e+19, 1e+20, 1e+21], "seebeck_coefficient_microvolt_per_K": {"300 K": [461, 270, 122, 54], "600 K": [594, 398, 220, 95], "900 K": [672, 475, 285, 125]}, "seebeck_coefficient_with_scattering_by_density_of_states_microvolt_per_K": {"300 K": [380, 191, 48, 5], "600 K": [491, 295, 118, 24], "900 K": [564, 367, 179, 47]}, "seebeck_coefficient_by_axis_microvolt_per_K": {"best conducting": {"300 K": [459, 268, 119, 54], "600 K": [589, 394, 216, 94], "900 K": [667, 469, 280, 120]}, "second": {"300 K": [472, 282, 135, 54], "600 K": [613, 417, 235, 98], "900 K": [687, 490, 298, 134]}, "third": {"300 K": [456, 265, 120, 54], "600 K": [594, 399, 223, 107], "900 K": [685, 488, 300, 152]}}, "conductivity_over_relaxation_time_1e18_per_ohm_m_s": {"300 K": [0.055, 0.54, 4.6, 30], "600 K": [0.042, 0.42, 3.9, 28], "900 K": [0.034, 0.34, 3.2, 25]}, "conductivity_over_relaxation_time_by_axis_1e18_per_ohm_m_s": {"best conducting": {"300 K": [0.13, 1.3, 10, 65], "600 K": [0.096, 0.95, 8.7, 61], "900 K": [0.074, 0.74, 7.1, 54]}, "second": {"300 K": [0.027, 0.26, 2.4, 18], "600 K": [0.023, 0.23, 2.2, 17], "900 K": [0.02, 0.2, 1.9, 16]}, "third": {"300 K": [0.011, 0.11, 0.86, 5.9], "600 K": [0.0082, 0.081, 0.74, 5.5], "900 K": [0.0067, 0.067, 0.64, 5.3]}}, "fermi_level_below_the_valence_band_top_eV": {"300 K": [-0.07, -0.01, 0.08, 0.26], "600 K": [-0.22, -0.1, 0.04, 0.24], "900 K": [-0.4, -0.22, -0.03, 0.21]}, "conductivity_mass_in_electron_masses": {"300 K": [0.51, 0.52, 0.62, 0.94], "600 K": [0.66, 0.67, 0.73, 1.0], "900 K": [0.84, 0.84, 0.88, 1.1]}, "seebeck_mass_in_electron_masses": {"300 K": [0.78, 0.8, 0.99, 1.8], "600 K": [1.1, 1.1, 1.2, 1.7], "900 K": [1.3, 1.3, 1.4, 1.6]}, "highest_power_factor_over_relaxation_time_1e10_W_per_m_K2_s": {"300 K": 8.8, "600 K": 26, "900 K": 41}, "doping_at_that_power_factor_per_cm3": {"300 K": 1e+21, "600 K": 7e+20, "900 K": 7e+20}, "seebeck_coefficient_at_that_power_factor_microvolt_per_K": {"300 K": 54, "600 K": 115, "900 K": 152}, "with_a_coefficient_of_at_least_100_microvolt_per_K": {"highest_power_factor_over_relaxation_time_1e10_W_per_m_K2_s": {"300 K": 7.3}, "doping_at_that_power_factor_per_cm3": {"300 K": 2e+20}, "seebeck_coefficient_at_that_power_factor_microvolt_per_K": {"300 K": 100}}, "gap_of_these_bands_eV": 1.97}, "structure": {"cell": {"a": 5.636, "b": 5.672, "c": 6.837, "alpha": 112.42, "beta": 112.2, "gamma": 91.64}, "sites": [["Zn", "1a", 0, 0, 0], ["In", "1a", 0.5124, 0.4818, 0.9941], ["In", "1a", 0.7378, 0.2176, 0.4791], ["Te", "1a", 0.1402, 0.6466, 0.703], ["S", "1a", 0.3581, 0.3534, 0.2422], ["S", "1a", 0.6344, 0.0946, 0.7533], ["S", "1a", 0.8934, 0.8575, 0.2417]], "relaxed_in": "r²SCAN+rVV10", "starting_structure": "a calculated one from the Open Quantum Materials Database"}, "ground_state": {"method": "r²SCAN+rVV10", "program": "dft", "energy_above_hull_meV_per_atom": 46, "magnetic_order": "none"}, "notes_on_the_results": {"notes": ["The bands are r²SCAN's, corrected by a fit to HSE06's own levels at 55 k-points. Near the edges the fit misses a point that is left out of it by about 2 meV, on average.", "The bands have a gap of 1.97 eV, against a gap of 1.52 eV in r²SCAN with spin–orbit coupling.", "Within 0.3 eV of their top, the valence bands have maxima at Γ (one valley) and at the zone-boundary point k = (0.5, 0.5, −0.5) (one valley, in one spin–orbit branch, 0.28 eV lower). Here k is in the reciprocal axes of the conventional cell. Valleys with a barrier of under 15 meV between them count as one. Where the coupling parts the spins, a valley that is named for a point may lie beside it.", "The highest power factor is sought among the dopings of 10¹⁷ to 10²¹ per cm³ that give the coefficient the carriers' own sign, and leave the Fermi level within 0.5 eV of the gap. At 300 K it is still rising at one of those limits. At 300 K its coefficient is under 100 μV/K in size, so the carriers' own conduction of heat would leave a poor thermoelectric."]}, "run_times": {"this_property": ["r²SCAN single point (7 atoms, 4×4×4 k-mesh): 12 s on 4 vCPUs (AMD EPYC).", "r²SCAN single point (7 atoms, 294 k-points): 12 s on 16 vCPUs (AMD EPYC).", "r²SCAN single point with band energies (7 atoms, 4×4×4 k-mesh, bands at 202 k-points): 10 s on 16 vCPUs (AMD EPYC).", "r²SCAN single point with band energies (7 atoms, 4×4×4 k-mesh, bands at 7 k-points): 13 s on 4 vCPUs (AMD EPYC).", "r²SCAN+SOC single point with band energies, 7 runs (7 atoms, 4×4×4 k-mesh): from 11 s (bands at 19 k-points) to 44 s (bands at 137 k-points) on 16 vCPUs, summing to 2.6 min.", "Gaussian-process model of a hybrid's correction to the bands, 3 runs: 3 s each on 4 vCPUs (AMD EPYC), summing to 9 s.", "HSE06+SOC single point with band energies, 2 runs (7 atoms, 36 k-points, light settings): 2.7 min (bands at 16 k-points) and 3.9 min (bands at 20 k-points) on 16 vCPUs (Intel Xeon).", "BoltzTraP2, band interpolation and Boltzmann transport (7 atoms, 10 bands, 589 irreducible k-points): 13 s on 4 vCPUs (AMD EPYC).", "BoltzTraP2, band interpolation and search for valleys (7 atoms, 10 bands, 589 irreducible k-points): 9 s on 4 vCPUs (AMD EPYC).", "Together these used 2.6 vCPU-hours."]}}